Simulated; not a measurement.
{"title": "On bare MgO(100), TaF₅ converts the oxide: one Mg atom leaves with F ligands, and the rest of the reagent stays", "sort": "conversion", "process": "A model of a step in thermal atomic layer etching. Materials and reagents are varied systematically, so this pair needn't be a known or workable etch.", "surface": "bare MgO(100). The reacting atom is one of the top Mg atoms, chosen for its low coordination. It starts with 5 O as neighbours.", "notation": "Each energy is that of its equation's right side less the left, so it's negative where energy is released. What isn't in square brackets is a gas.", "series": [{"series": "On oxides, TaF₅ converts the oxide: a metal atom leaves with F ligands, and the rest of the reagent stays", "what_changes": "the surface", "here": "bare MgO(100)"}, {"series": "On the (100) face of a rock-salt oxide, TaF₅ converts the oxide: a metal atom leaves with F ligands, and the rest of the reagent stays", "what_changes": "the compound", "here": "MgO"}, {"series": "On bare MgO(100), a reagent converts the oxide: one Mg atom leaves with F ligands, and the rest of the reagent stays", "what_changes": "the reagent", "here": "TaF₅"}], "method": {"slab": "The slab was cut from the bulk crystal, with 3 planes, of which the lowest is held. Its back is bare and relaxed. For this record DFT relaxed all but the 32 held atoms of the slab's 96 (Mg₄₈O₄₈), in a periodic cell of 11.87 by 11.87 Å at 90° (1.41 nm²) that is 25 Å high.", "dft": "Plane-wave PAW DFT in our DFT code, with a cutoff of 570 eV (around which the plane waves fade out), the Γ point alone, Gaussian smearing of 0.02 eV and a dipole correction. Each gas is one molecule in a box, at the same cutoff. Structures were converged on r²SCAN+rVV10's own forces, to 0.03 eV/Å unless a doubt says otherwise, by our optimiser, in which a learned potential only chooses the next point. Each energy is then a single point with a search for lower electronic states, magnetic ones included. The values in HSE06-D3(BJ), rev-vdW-DF2, RPBE and ωB97M-V are such single points on r²SCAN+rVV10's structures, and not those methods' own minima or saddles. RPBE has no dispersion term, so can put a state that dispersion binds, as it does a large adsorbed molecule, far too high.", "search": "Each changed surface was searched with the potential PET-MAD-S 1.6, learned from r²SCAN without spin, with D3(BJ) added, in 432 relaxations from random starts, short hot dynamics, ligands placed anew and hops of anions. Only forms in which every ligand is whole and bonded to some metal atom or the new centre, and no other metal atom has moved by over 1.6 Å, were counted. Those counts include a deeper search, from new starts and with more moves of anions, for the surface with 1 Ta in place of its Mg atom, and 3 F adsorbed. Molecules' shapes and spins were searched with the learned potential OrbMol-v2. DFT relaxed the lowest one or few of each, and its own lowest is given. A lower form may exist."}, "known_errors": ["This sort of step hasn't been checked against measurements on surfaces.", "A search with twice the effort and another seed led DFT to a form of one of the changed surfaces over 0.1 eV lower in 11 of 46 repeated cases (by up to 1.33 eV). Those repeats were made without any deeper search. On halides, slabs with 1.5 to 2.1 times the atoms changed 12 cases' energies by 0.076 eV on average (2.1% of their mean size), and by at most 0.22. VASP, on the same structures and where it found the same total moments, changed 26 cases' energies by 0.035 eV on average (1.3% of their mean size), and by at most 0.18. A finer k-mesh changed 24 cases' energies by 0.007 eV on average (0.2% of their mean size), and by at most 0.08.", "With two or more ligands on the atom, one search alone can miss a far lower form. ", "Molecules and crystals passed our check of the changes between like cases, against measured or tabulated enthalpies, which include the vibrations that these energies lack. r²SCAN+rVV10's mean errors, with their shares of the enthalpies' mean size, were 0.17 eV (5%) for 19 sublimations of halides, 0.10 eV (9%) for 13 gaseous dimers and adducts, 0.31 eV (33%) for 9 gas reactions that each exchange two to four F for Cl (half of it from InF₃ alone) and 0.33 eV (35%) for 4 reactions that form gaseous acetylacetonates. In the first two groups its values mostly lie above the enthalpies. On r²SCAN+rVV10's structures the four shares were 4, 8, 50 and 52% in HSE06-D3(BJ); 11, 10, 39 and 46% in rev-vdW-DF2; 43, 42, 41 and 53% in RPBE; 4, 5, 35 and 24% in ωB97M-V.", "Energies are electronic ones, extrapolated to no smearing, with no zero-point, thermal or entropy terms and no spin–orbit coupling. They hold for this slab and coverage, and the slab's size wasn't varied for this case.", "These are differences between minima. No barrier was calculated, nor any decomposition of the ligands, and each gas is the one written molecule, though some would condense or form larger ones.", "A conversion counts from the free reagent and the bare surface, so it includes the binding of all that stays. The merely adsorbed reagent may lie far lower, so a negative value doesn't show that the oxide is etched."], "values": [{"quantity": "energy of the conversion", "definition": "[the starting surface] + TaF₅ → [the surface with 1 Ta in place of its Mg atom, and 3 F adsorbed] + MgF₂", "eV": {"r²SCAN+rVV10": 0.16, "HSE06-D3(BJ)": 0.1, "rev-vdW-DF2": 0.18, "RPBE": 0.79, "ωB97M-V": 0.02}, "agreement": "The 4 methods with dispersion agree on the sign, and span 0.16 eV, or 100% of r²SCAN+rVV10's value. RPBE, without dispersion, has the same sign as r²SCAN+rVV10."}], "states": {"about": "All of these are r²SCAN+rVV10's, unless a key names another method. An atom's number is its place in the cell, and a bonded neighbour is any atom within about 1.3 times the sum of the covalent radii. A slab's gap and edges are those of the whole thin slab at its k-points, surface states and underside included, so they aren't the material's own. Where a molecule has no bound empty level, its LUMO is a state of its box. The dipole is the whole cell's, and is positive where its positive end is on top. Numbers differ from state to state. Positions are those of the reacting atom, its ligands and their bonded neighbours, or of the atoms around a vacancy, with the vacuum along +z.", "each": [{"state": "the starting surface", "formula": "Mg₄₈O₄₈", "bonded_neighbours_Å": {"Mg74": "O58 2.08, O90 2.10, O89 2.10, O85 2.10, O86 2.10"}, "bonds_that_tie_it_to_the_surface_Å": {"Mg74": [2.08, 2.1, 2.1, 2.1, 2.1]}, "bader_charges_e": {"Mg74": 1.74}, "gap_eV": {"r²SCAN+rVV10": 4.09, "HSE06-D3(BJ)": 4.89}, "band_edges_from_the_vacuum_eV": {"r²SCAN+rVV10": {"highest_filled": -5.45, "lowest_empty": -1.36}, "HSE06-D3(BJ)": {"highest_filled": -6.1, "lowest_empty": -1.22}}, "dipole_e_Å": 0.0, "positions_Å": "O58 5.91 2.96 8.12; Mg74 5.91 2.96 10.20; O85 4.43 1.48 10.24; O86 4.43 4.44 10.24; O89 7.40 1.48 10.24; O90 7.40 4.44 10.24"}, {"state": "TaF₅", "formula": "TaF₅", "bonded_neighbours_Å": {"Ta1": "F2 1.84, F5 1.84, F3 1.84, F6 1.88, F4 1.88"}, "bader_charges_e": {"Ta1": 3.21, "F6": -0.66}}, {"state": "the surface with 1 Ta in place of its Mg atom, and 3 F adsorbed", "formula": "Mg₄₇TaO₄₈F₃", "other_starts_relaxed_by_dft_lie_higher_by_eV": [0.02, 0.32, 0.39], "bonded_neighbours_Å": {"Ta96": "F97 1.88, F98 2.12, F99 2.12, O84 2.02, O88 2.05, O85 2.06, O89 2.24"}, "bonds_that_tie_it_to_the_surface_Å": {"Ta96": [2.02, 2.05, 2.06, 2.24]}, "ligands'_bonds_to_metal_atoms_Å": ["F: F97–Ta96 1.88", "F: F98–Mg73 2.00, F98–Ta96 2.12", "F: F99–Mg70 2.00, F99–Ta96 2.12"], "bader_charges_e": {"Ta96": 3.09, "F97": -0.68, "F98": -0.8, "F99": -0.8, "sum over the ligands": -2.28}, "gap_eV": {"r²SCAN+rVV10": 4.22, "HSE06-D3(BJ)": 5.03}, "band_edges_from_the_vacuum_eV": {"r²SCAN+rVV10": {"highest_filled": -6.52, "lowest_empty": -2.3}, "HSE06-D3(BJ)": {"highest_filled": -7.23, "lowest_empty": -2.21}}, "dipole_e_Å": -0.81, "positions_Å": "Mg70 2.89 2.94 10.37; Mg73 5.90 -0.07 10.36; O84 4.48 1.52 10.05; O85 4.60 4.37 10.18; O88 7.32 1.65 10.18; O89 7.31 4.35 10.23; Ta96 5.78 2.83 10.86; F97 6.43 3.48 12.51; F98 5.85 1.05 12.02; F99 4.00 2.89 12.02"}, {"state": "MgF₂", "formula": "MgF₂", "bonded_neighbours_Å": {"Mg1": "F3 1.74, F2 1.74"}, "bader_charges_e": {"Mg1": 1.78, "F2": -0.89, "F3": -0.89}, "homo_lumo_gap_eV": {"r²SCAN+rVV10": 6.81, "HSE06-D3(BJ)": 7.77}, "positions_Å": "Mg1 8.01 8.00 8.00; F2 9.69 8.26 8.36; F3 6.32 7.74 7.64"}]}, "run_times": ["r²SCAN+rVV10 relaxation in our DFT code, with the learned potential PET-MAD choosing the steps, 5 runs (96 to 99 atoms): 31 to 72 s each on 16 vCPUs (AMD EPYC, Intel Xeon).", "r²SCAN+rVV10 single point in our DFT code, with a search for lower electronic states, 5 runs (96 to 99 atoms): 44 to 156 s each on 16 vCPUs (AMD EPYC, AMD EPYC 9755, Intel Xeon).", "search for low forms with the learned potential PET-MAD and D3(BJ), 4 runs (97 to 99 atoms): 1,440 to 2,345 s each on 16 vCPUs (AMD EPYC).", "search for low forms with the learned potential PET-MAD and D3(BJ) (96 atoms): 1,757 s on 32 vCPUs (AMD EPYC).", "rev-vdW-DF2 single point in our DFT code, with a search for lower electronic states, 2 runs (96 to 99 atoms): 24 to 78 s each on 16 vCPUs (AMD EPYC, AMD EPYC 9755).", "RPBE single point in our DFT code, with a search for lower electronic states, 2 runs (96 to 99 atoms): 19 to 58 s each on 16 vCPUs (AMD EPYC, Intel Xeon).", "HSE06-D3(BJ) single point in our DFT code, with a search for lower electronic states, 2 runs (96 to 99 atoms): 13 to 14 s each on one H100.", "ωB97M-V single point in our DFT code, with a search for lower electronic states (96 atoms): 21 s on one H200.", "search for a molecule's low forms with the learned potential OrbMol-v2, 2 runs (3 to 6 atoms): 13 to 19 s each on 8 vCPUs (AMD EPYC).", "r²SCAN+rVV10 relaxation of a molecule in our DFT code, with the learned potential OrbMol-v2 choosing the steps, 2 runs (3 to 6 atoms): 17 to 56 s each on 16 vCPUs (AMD EPYC, Intel Xeon).", "r²SCAN+rVV10 single point of a molecule in our DFT code, with a search for lower electronic states, 2 runs (3 to 6 atoms): 31 to 120 s each on 8 vCPUs (AMD EPYC, Intel Xeon).", "rev-vdW-DF2 single point of a molecule in our DFT code, with a search for lower electronic states, 2 runs (3 to 6 atoms): 17 to 22 s each on 8 vCPUs (AMD EPYC).", "RPBE single point of a molecule in our DFT code, with a search for lower electronic states, 2 runs (3 to 6 atoms): 12 to 13 s each on 8 vCPUs (AMD EPYC).", "HSE06-D3(BJ) single point of a molecule in our DFT code, with a search for lower electronic states (6 atoms): 132 s on 16 vCPUs (Intel Xeon).", "ωB97M-V single point of a molecule in our DFT code, with a search for lower electronic states (6 atoms): 57 s on 16 vCPUs (AMD EPYC).", "ωB97M-V single point in our DFT code, with a search for lower electronic states (99 atoms): 26 s on one H100.", "HSE06-D3(BJ) single point of a molecule in our DFT code, with a search for lower electronic states (3 atoms): 21 s on 8 vCPUs (AMD EPYC).", "ωB97M-V single point of a molecule in our DFT code, with a search for lower electronic states (3 atoms): 62 s on 8 vCPUs (AMD EPYC)."]}